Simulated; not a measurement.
{"step": "Al(CH3)Cl* → Al(CH3)* + Cl*", "face": "Co(0001)", "about": "Part of a network of reactions for the thermal atomic layer deposition of Co on itself. The slab was cut from the crystal at rev-vdW-DF2's lattice (a = 2.478, c = 4.003 Å), and is 6.0 Å thick, with its lowest 50% of atoms held. It's a magnet in rev-vdW-DF2, with up to 1.7 μB on an atom, and the learned potentials that proposed its structures take no spin. In rev-vdW-DF2's tests of this slab with Cl, CO and an adatom, a finer k-mesh than the energies' moved an energy of adsorption by up to 0.02 eV (1.2%), a wider cell (where the site was the same) by 0.01 eV (0.7%), and more held layers by 0.02 eV (0.9%), where the percentages are of those energies' mean size. r²SCAN+rVV10 makes the clean slab a stronger magnet than rev-vdW-DF2 does (1.80 μB an atom against 1.67), and can stand apart on it: counted from CH₄ and H₂, it puts a C atom 0.67 eV higher, against at most 0.13 on the pure metals without spin.", "method": "Plane-wave PAW DFT in our DFT code. rev-vdW-DF2 made the structures and vibrations, from starts that learned potentials proposed, and r²SCAN+rVV10, optB88-vdW and RPBE are single points on those structures. optB88-vdW is close kin to rev-vdW-DF2, so their agreement shows little, and RPBE has no dispersion, so it binds large fragments too weakly. A star marks what is adsorbed. Each fragment is alone in its cell on a clean face, where a film that grows is crowded and rough. Energies are electronic, with no zero-point energy unless they say so. The slab is Co64, with its lowest 32 atoms held, in a cell of 0.85 nm² by 22.5 Å, with a dipole correction. Its k-mesh is 2×2 shifted for structures and 3×3 shifted for energies, which are extrapolated from a Gaussian smearing of 0.2 eV. Each energy had a search for lower electronic states. rev-vdW-DF2's also tested for a magnet, and the other methods have spin only where it found one. Wavenumbers are with the slab held still, so by the reduced mass the stretch of a bond to one of its atoms is too low, by up to about half where that atom is much the lighter. Reactants and products are each at their lowest found, and apart, from runs that aren't among those timed here. Atoms count as bonded within 1.22 times the sum of their covalent radii plus 0.1 Å, and hollows of different stacking aren't told apart.", "search": "The learned potential PET-MAD began 18 scans and 40 guesses with the bonds half made, and refined the lowest, which it also tried at 24 other places. Another learned potential climbed from 32 copies of the lowest tops. DFT tried 2 of the lowest paths, and a lower one may exist. Moves between sites and conformers are taken to be faster than the step. One calculator jumped between all these structures, which is the likely cause of any warning on its trajectory's energy.", "known_errors": ["Against 15 barriers of small molecules on Ru, Rh, Ir and NiAl, derived from measurements (three are those of functionals that match molecular beams, one of them RPBE), the mean absolute error was 0.41 eV (46% of the mean size) in rev-vdW-DF2, 0.50 (55%) in r²SCAN+rVV10, 0.35 (39%) in optB88-vdW and 0.16 (18%) in RPBE. On average rev-vdW-DF2 put the 7 from the gas 0.56 eV (77%) too low, the 5 splittings on the surface 0.29 eV (31%) too low and the 3 recombinations 0.28 eV (22%) too high. In rev-vdW-DF2, 29 differences between them of over 0.2 eV (0.87 on average) were 58% off, and 86% had the right sign. So rev-vdW-DF2 missed our pass mark (0.2 eV and 25%, with differences under 50% off and 85% right in sign). RPBE met it. Trends between faces are barely tested. No measured case had a halogen, a precursor or a large ligand, or was on Mo or a silicide.", "In all 26 whole reactions that were checked against tabulated enthalpies (of metal halides, carbonyls and RuO₄), all four methods put the way from the gaseous precursor to the film too far uphill, by a mean 1.6 to 1.9 eV a molecule (47% to 57% of the mean size). Their spread doesn't show this error, and how it's shared among the steps is unknown.", "A random 162 steps were searched again on PET-MAD alone, about three times as hard and from another seed. In rev-vdW-DF2 its top was over 0.1 eV lower (about 14% of a typical barrier) in 24, and that much higher in 11. Only 10 of the lower ones were converged saddles that lead to the products, and those were at most 0.5 eV lower.", "As a test of the program alone, VASP made r²SCAN+rVV10 single points on the same structures for 1099 steps of smaller fragments without spin. Its barriers differed from our DFT code's by a mean 0.004 eV (0.6% of their mean size), and by at most 0.03."], "outcome": "The top is a saddle that was converged on DFT's forces, with a negative curvature along its mode. DFT relaxations from its two sides gave the structures before and after it. Those could stop at 0.05 eV/Å, so either may be a shelf and no true minimum.", "top_above_the_reactants_eV": {"rev-vdW-DF2": 0.01, "r²SCAN+rVV10": 0.01, "optB88-vdW": 0.03, "RPBE": 0.06, "range": "0.05 eV, of values near zero (0.02 eV without RPBE)"}, "reaction_energy_eV": {"rev-vdW-DF2": -0.27, "r²SCAN+rVV10": -0.42, "optB88-vdW": -0.21, "RPBE": -0.18, "range": "0.24 eV, 89% of their mean size (0.21 eV without RPBE)", "signs": "agree"}, "rates": {"about": "By transition-state theory, at kT/h over the highest in free energy of the top and the two sides, with no tunnelling, diffusion or count of equivalent paths. Where two fragments meet, a constant is per site, and is to be multiplied by both coverages. The adsorbate's atoms vibrate harmonically on a rigid slab, with imaginary modes and those under 50 cm⁻¹ raised to that, which understates the entropy of what is loosely bound.", "°C": [200, 300, 400], "forward": {"rev-vdW-DF2_zero_point_change_to_the_top_eV": 0.0, "rev-vdW-DF2_prefactor_over_the_top_at_300_°C_per_s": "1.5e+12", "log10_rate_constant_per_s": {"rev-vdW-DF2": [12.1, 12.1, 12.1], "r²SCAN+rVV10": [12.1, 12.1, 12.1], "optB88-vdW": [11.9, 12.0, 12.0], "RPBE": [11.6, 11.7, 11.8], "range": [0.5, 0.4, 0.3], "range_without_RPBE": [0.2, 0.1, 0.1]}}, "backward": {"rev-vdW-DF2_zero_point_change_to_the_top_eV": 0.0, "rev-vdW-DF2_prefactor_over_the_top_at_300_°C_per_s": "2.0e+12", "log10_rate_constant_per_s": {"rev-vdW-DF2": [9.3, 9.8, 10.2], "r²SCAN+rVV10": [7.7, 8.5, 9.1], "optB88-vdW": [9.8, 10.2, 10.6], "RPBE": [9.8, 10.3, 10.6], "range": [2.1, 1.8, 1.5], "range_without_RPBE": [2.1, 1.7, 1.5]}}}, "in_rev-vdW-DF2": {"apart": {"Al(CH3)Cl*": "Al to 3 Co; Cl to 1 Co", "Al(CH3)*": "Al to 3 Co", "Cl*": "Cl to 3 Co"}, "along_the_path": {"before": {"eV_against_the_top_on_the_structures_mesh": -0.01, "parting_Al1–Cl6_Å": 2.31, "bonded": "Al to 3 Co; Cl to 1 Co"}, "top": {"eV_against_the_top_on_the_structures_mesh": 0.0, "parting_Al1–Cl6_Å": 2.39, "bonded": "Al to 3 Co; Cl to 1 Co"}, "after": {"eV_against_the_top_on_the_structures_mesh": -0.27, "parting_Al1–Cl6_Å": 4.26, "bonded": "Al to 3 Co; Cl to 3 Co"}}, "at_the_top": {"bonds_to_the_slab_Å": {"Al1–Co(s)": [2.45, 2.45, 2.56], "Cl6–Co(s)": [2.39]}, "own_bonds_Å": {"Al1–C2": 1.95, "C2–H3": 1.1, "C2–H4": 1.1, "C2–H5": 1.1, "Al1–Cl6": 2.39}, "bader_charge_e": 0.49, "bader_charges_e": {"Al1": 1.86, "C2": -0.72, "H3": 0.01, "H4": 0.02, "H5": 0.02, "Cl6": -0.69}, "work_function_eV": {"clean": 5.21, "with_it": 4.94}, "d_band_centre_of_the_bonded_atoms_when_clean_eV": -1.39, "moment_of_the_cell_μB": {"clean": 106.89, "with_it": 105.98}, "largest_move_of_a_slab_atom_Å": 0.05, "wavenumbers_cm-1": "5i 20 71 87 109 115 140 229 258 619 639 664 1161 1391 1395 2937 3014 3027", "structure_Å": "Al1 0.00 0.00 2.02; C2 -0.61 0.36 3.84; H3 -1.55 0.93 3.82; H4 0.15 0.94 4.39; H5 -0.77 -0.58 4.38; Cl6 2.04 -1.20 2.31; Co(s) -1.11 -0.82 -0.01; Co(s) 1.41 -0.81 0.04; Co(s) 0.16 1.37 -0.01"}}, "run_times": ["a search for a fragment's poses with the learned potential PET-MAD (70 atoms): 578 s on 16 vCPUs (AMD EPYC).", "a search for a step's saddles with the learned potential PET-MAD (70 atoms): 1,352 s on 16 vCPUs (AMD EPYC).", "rev-vdW-DF2 search for a saddle and its ends in our DFT code, with the learned potential PET-MAD choosing the steps, 2 runs (70 atoms): 844 to 2,421 s each on 16 vCPUs (AMD EPYC, Intel Xeon).", "rev-vdW-DF2 relaxation of a slab in our DFT code (64 atoms): 82 s on 16 vCPUs (Intel Xeon).", "rev-vdW-DF2 single point on a slab in our DFT code, with a search for lower electronic states, 3 runs (64 to 70 atoms): 138 to 294 s each on 16 vCPUs (AMD EPYC, Intel Xeon).", "r²SCAN+rVV10 single point on a slab in our DFT code, with a search for lower electronic states, 2 runs (64 to 70 atoms): 241 to 504 s each on 16 vCPUs (AMD EPYC).", "optB88-vdW single point on a slab in our DFT code, with a search for lower electronic states, 2 runs (64 to 70 atoms): 158 to 277 s each on 16 vCPUs (AMD EPYC, Intel Xeon).", "RPBE single point on a slab in our DFT code, with a search for lower electronic states, 2 runs (64 to 70 atoms): 124 to 171 s each on 16 vCPUs (AMD EPYC).", "searches for saddles and their ends with a learned potential, and not DFT (70 atoms): 18 s on one shared H100.", "rev-vdW-DF2 force constants of an adsorbate by finite differences in our DFT code (70 atoms): 1,523 s on 16 vCPUs (Intel Xeon)."]}